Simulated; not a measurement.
{"material": "amorphous Sn₅₂Si₂₆Zn₂₂ oxide", "family": "amorphous oxide semiconductors", "design": {"base": "Sn", "second": "Si", "second_percent": 26, "third": "Zn", "third_percent": 22, "fourth": null, "fourth_percent": 0}, "nominal_atomic_percent": {"O": 64.03, "Si": 9.35, "Sn": 18.71, "Zn": 7.91}, "method": "One cell of this glass, which learned potentials quenched from the melt and DFT then relaxed. One cell's values scatter about the glass's. Springs kept the hot anions from pairing. So fast a quench leaves more disorder than a real glass has, and the composition may really crystallise or unmix. VASP then calculated the cells in r²SCAN+rVV10 at one k-point, without spin. A cell counts as relaxed if no force is over 0.15 eV/Å. A learned potential proposes how the ions follow a strain or a field, and directions in which it slides are pinned. That can leave one cell's modulus a fifth too high. The moduli are Voigt's averages, an upper bound. Neighbours are counted within 1.32 times the cation's usual distance to its three nearest anions, and their means are over the cations. The mean bond length averages each kind of bond's median. The formation energy is from the elements' crystals and molecules, whose runs had their own cutoff and k-meshes, with no correction. The electrons' responses are plain r²SCAN's. ε∞ is from our DFT code, by perturbation theory on a 3×3×3 mesh, with the cells as VASP had relaxed them. The ions' part of κ is VASP's, with Born charges from a finite field at one k-point. The spectrum is VASP's, of independent electrons on a 3×3×3 mesh, with the empty bands raised by HSE06's shift. Tauc's line is fitted where α is 30,000 to 200,000 per cm, and no gap is given where it ends well below the cells' lowest transitions. The index is at 633 nm, from our DFT code's ε∞, with that spectrum's dispersion.", "check_against_measurements": {"summary": "Against measurements on dense films and bulk glasses of oxides and oxynitrides, this method's mean error, and its root-mean-square error in a change, were: density 1% low and 5% (45 cases); Young's modulus 18% low and 21% (29 cases); index 1% high and 3% (34 cases); dielectric constant κ 3% low and 37% (76 cases); Tauc gap 13% low and 23% (31 cases, and 1 with no value). Over amorphous materials of all sorts, they were 1% high and 2% for 50 bond lengths, and 1% high and 13% for 53 coordination numbers. No formation energy or thermal conductivity was compared. Those cases had ε∞ from VASP's finite field at one k-point, so the index and κ with our DFT code's ε∞ haven't been compared with measurements.", "properties": {"density": {"bar": "met", "least_change_taken_as_resolved": "12%"}, "Young's modulus": {"bar": "missed, with an error in a change of 21% (23% among films), against a bar of 11% and 64% for predicting no change", "least_change_taken_as_resolved": "26%"}, "refractive index": {"bar": "missed, with an error in a change of 4.1% among films, against a bar of 3.5% and 19% for predicting no change", "least_change_taken_as_resolved": "7%"}, "dielectric constant κ": {"bar": "missed, with an error in a change of 37% (45% among films), against a bar of 15% and 90% for predicting no change", "least_change_taken_as_resolved": "57%"}, "mean bond length": {"bar": "missed, with an error in a change of 2.7% among films, against a bar of 2% and 22% for predicting no change", "least_change_taken_as_resolved": "4%"}, "mean coordination number": {"bar": "missed, with an error in a change of 13% (15% among films), against a bar of 10% and 69% for predicting no change", "least_change_taken_as_resolved": "17%"}}}, "atoms_in_the_cell": {"O": 64, "Si": 9, "Sn": 19, "Zn": 8}, "density_g_per_cm3": 5.216, "youngs_modulus_gpa": 81.809, "mean_coordination": 4.778, "mean_bond_length_angstrom": 1.943, "formation_energy_ev_per_atom": -2.014, "static_dielectric_constant": 11.382, "refractive_index": 1.927, "bulk_modulus_gpa": 81.429, "shear_modulus_gpa": 30.696, "electronic_dielectric_constant": 3.583, "hse06_gap_between_levels_at_gamma_ev": 2.985, "failures": [], "structure_from_the_learned_potential": {"cubic_cell_side_angstrom": 10.909, "positions_angstrom": {"O": [[3.79, 0.621, 7.872], [8.227, 9.492, 9.883], [10.056, 7.102, 3.372], [6.934, 6.243, 3.612], [6.653, 0.55, 8.617], [1.673, 2.104, 3.286], [0.573, 0.191, 7.528], [4.329, 6.24, 2.276], [1.747, 2.292, 9.586], [7.516, 5.779, 0.253], [2.539, 9.691, 5.245], [7.431, 2.059, 10.73], [5.658, 10.771, 0.06], [2.377, 7.214, 9.482], [9.097, 2.087, 2.514], [6.289, 7.406, 5.897], [5.269, 8.316, 3.646], [3.066, 5.152, 0.033], [2.69, 8.995, 7.701], [3.261, 4.246, 5.14], [5.39, 4.768, 6.663], [3.544, 9.49, 10.133], [10.575, 1.184, 4.839], [0.456, 3.202, 7.248], [9.747, 0.545, 10.101], [3.257, 6.193, 6.98], [9.124, 7.493, 5.928], [8.473, 9.891, 7.169], [10.067, 5.659, 7.54], [4.034, 3.159, 2.323], [8.613, 10.288, 1.863], [10.231, 9.53, 4.48], [6.127, 3.48, 4.477], [6.135, 2.337, 6.861], [0.706, 10.696, 2.218], [5.82, 10.2, 6.369], [7.849, 7.008, 8.584], [3.256, 3.625, 7.763], [6.809, 3.911, 1.75], [9.648, 7.607, 0.515], [1.477, 7.205, 1.048], [8.828, 1.724, 7.295], [2.957, 0.765, 1.242], [4.711, 2.495, 10.165], [5.742, 8.61, 8.724], [7.854, 1.018, 4.582], [7.871, 8.625, 4.084], [7.086, 4.228, 9.213], [0.528, 5.455, 10.358], [0.699, 7.274, 6.004], [9.545, 4.574, 1.608], [2.893, 7.188, 4.197], [6.303, 7.829, 0.874], [0.566, 2.228, 1.177], [1.026, 9.526, 9.967], [9.649, 3.495, 9.738], [2.473, 1.472, 5.802], [6.301, 1.111, 2.118], [4.633, 1.028, 4.343], [10.063, 3.962, 4.49], [3.372, 8.78, 1.985], [1.097, 4.941, 2.43], [7.997, 4.159, 6.3], [10.438, 8.204, 8.182]], "Si": [[3.743, 4.72, 6.631], [6.465, 3.755, 6.03], [1.548, 1.151, 1.93], [2.322, 8.811, 9.257], [10.354, 7.14, 6.977], [3.882, 7.674, 3.058], [9.404, 8.108, 4.41], [1.88, 6.248, 10.65], [6.589, 7.653, 4.332]], "Sn": [[7.198, 2.459, 3.196], [1.913, 1.846, 7.684], [9.519, 0.205, 3.403], [10.2, 10.053, 8.774], [10.771, 3.386, 2.758], [3.418, 2.557, 4.203], [9.857, 2.777, 6.01], [4.742, 1.633, 1.075], [7.389, 0.592, 6.545], [7.127, 8.403, 7.341], [8.255, 3.925, 0.138], [2.555, 7.779, 6.064], [6.273, 5.929, 1.812], [3.974, 10.908, 5.901], [7.937, 0.16, 0.2], [4.979, 10.367, 9.013], [7.921, 7.639, 10.513], [6.363, 2.467, 8.964], [10.609, 6.314, 1.634]], "Zn": [[4.842, 9.077, 0.784], [8.194, 5.208, 7.934], [0.088, 4.502, 8.75], [2.966, 4.796, 1.992], [1.516, 9.212, 1.17], [0.768, 10.635, 5.589], [3.141, 3.657, 9.753], [10.851, 2.09, 10.245]]}}, "structure_relaxed_by_dft": {"cubic_cell_side_angstrom": 10.889, "positions_angstrom": {"O": [[3.806, 0.614, 7.852], [8.218, 9.48, 9.861], [10.015, 7.082, 3.377], [6.911, 6.241, 3.596], [6.651, 0.543, 8.59], [1.679, 2.109, 3.281], [0.581, 0.183, 7.509], [4.313, 6.25, 2.257], [1.757, 2.257, 9.573], [7.51, 5.777, 0.251], [2.557, 9.655, 5.212], [7.41, 2.052, 10.709], [5.66, 10.757, 0.065], [2.366, 7.203, 9.462], [9.081, 2.072, 2.472], [6.251, 7.391, 5.886], [5.241, 8.321, 3.645], [3.096, 5.15, 0.043], [2.709, 8.976, 7.677], [3.246, 4.225, 5.134], [5.369, 4.775, 6.645], [3.551, 9.459, 10.123], [10.566, 1.196, 4.82], [0.474, 3.189, 7.223], [9.736, 0.55, 10.1], [3.191, 6.164, 6.977], [9.084, 7.49, 5.944], [8.48, 9.878, 7.161], [10.063, 5.634, 7.511], [4.028, 3.153, 2.317], [8.59, 10.248, 1.862], [10.214, 9.513, 4.488], [6.095, 3.465, 4.461], [6.109, 2.332, 6.838], [0.68, 10.691, 2.215], [5.834, 10.165, 6.325], [7.857, 6.995, 8.566], [3.267, 3.595, 7.755], [6.783, 3.905, 1.744], [9.635, 7.582, 0.508], [1.473, 7.189, 1.05], [8.81, 1.722, 7.3], [2.953, 0.751, 1.247], [4.693, 2.493, 10.156], [5.749, 8.591, 8.693], [7.855, 1.016, 4.573], [7.847, 8.622, 4.095], [7.033, 4.225, 9.209], [0.559, 5.411, 10.336], [0.671, 7.312, 5.974], [9.528, 4.566, 1.596], [2.883, 7.144, 4.192], [6.294, 7.833, 0.884], [0.575, 2.244, 1.167], [1.033, 9.523, 9.954], [9.615, 3.51, 9.703], [2.478, 1.449, 5.782], [6.289, 1.103, 2.133], [4.638, 1.009, 4.319], [9.973, 3.942, 4.457], [3.342, 8.796, 1.999], [1.094, 4.937, 2.458], [7.977, 4.145, 6.288], [10.43, 8.183, 8.196]], "Si": [[3.724, 4.706, 6.623], [6.44, 3.755, 6.013], [1.544, 1.157, 1.926], [2.325, 8.798, 9.237], [10.329, 7.129, 6.98], [3.856, 7.671, 3.054], [9.379, 8.095, 4.42], [1.896, 6.233, 10.636], [6.56, 7.65, 4.322]], "Sn": [[7.198, 2.457, 3.192], [1.924, 1.822, 7.668], [9.517, 0.196, 3.384], [10.173, 10.046, 8.751], [10.749, 3.38, 2.753], [3.427, 2.542, 4.194], [9.836, 2.775, 6.002], [4.737, 1.627, 1.081], [7.384, 0.589, 6.53], [7.135, 8.378, 7.31], [8.226, 3.916, 0.136], [2.54, 7.758, 6.043], [6.254, 5.923, 1.799], [3.986, 10.872, 5.88], [7.928, 0.161, 0.207], [4.979, 10.339, 9.009], [7.898, 7.633, 10.491], [6.329, 2.457, 8.943], [10.591, 6.305, 1.643]], "Zn": [[4.83, 9.077, 0.815], [8.179, 5.182, 7.937], [0.119, 4.487, 8.721], [2.957, 4.796, 2.01], [1.517, 9.219, 1.131], [0.778, 10.607, 5.564], [3.121, 3.658, 9.743], [10.829, 2.111, 10.221]]}}, "run_times": ["melt and quench on the learned potential PET-MAD-S 1.6, 6 runs (100 to 103 atoms): 7,592 to 16,933 s each on 4 vCPUs (AMD EPYC, Intel Xeon).", "r²SCAN response to a field in our DFT code, 4 runs (100 to 103 atoms): 28 to 30 s each on one H100."]}